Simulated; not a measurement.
{"material": "amorphous SiO₂/largely crystalline HfO₂ with an oxide layer of 50% Ba and 50% Li", "family": "dipole layers between amorphous silica and largely crystalline hafnia", "design": {"dopant": "Li", "codopant": "Ba", "share": 50}, "added_cations_1e14_per_cm2": {"Ba": 3.63, "Li": 3.63}, "method": "Learned potentials made this structure. NEP89 quenched the two films, and PET-MAD relaxed them, and then, with every mass set to 25 u, melted the middle of the stack at 5000 K, held it at 3200 K for 4.5 ps, cooled it to 1400 K in 9 ps and then to 100 K, and relaxed it. r²SCAN at 500 eV (PAW, Γ point, dipole correction) then relaxed it for up to 12 steps, towards 0.12 eV/Å. Atoms tagged 0 stayed where the potentials put them, and those tagged 2 moved as one body. The undoped stacks' and crystalline oxides' values were calculated beforehand in the DFT code, with the same PAW files. A threshold shift is the vacuum step of a blank, which is the same stack with a layer of HfO₂, less this stack's.", "check_against_measurements": "This method missed its check: for six elements, differences between mean shifts were 0.32 V off, where 0.25 was allowed and predicting no change gives 0.44. That supports a large change's direction, and not its size. The other quantities are unchecked. No measured shift was compared for Ba. No measured shift was compared for Li.", "limits": "There is no silicon channel, gate metal or fixed charge, and the layer was put at the interface by hand. The potentials have no explicit long-range electrostatics. PET-MAD's energies favour large dipoles more than r²SCAN's do, so it probably exaggerates differences between layers. The slab's free faces can set its gap. The melt's height is fixed by an assumed volume for each oxide, which the added thickness mostly repeats.", "note": "This is one small glass. Its step scatters from glass to glass by 0.6 to 1.2 V, depending on the layer, so only the mean of many is a prediction. A state's shares are as the DFT code divides it among the atoms, and another division would give other shares.", "zero_of_the_shifts": "The blank only adds HfO₂ to HfO₂, which should shift nothing, yet its vacuum step lies 0.26 ± 0.05 V from that of the stack with no layer, for an unknown cause. So the zero of these shifts is unsure by about that much, and those from the blank were mostly more negative than the measured ones.", "threshold_shift_of_all_cells_V": {"mean": -1.158, "standard_error": 0.077, "cells": 126, "mean_from_the_stack_with_no_layer": -0.893}, "r2SCAN": {"vacuum_step_hafnia_less_silica_eV": -0.043, "slab_gap_eV": 3.245, "highest_filled_state_shares": {"O": 0.94, "Si": 0.0, "Hf": 0.05, "Li": 0.01, "Ba": 0.0}, "lowest_empty_state_shares": {"O": 0.62, "Si": 0.35, "Hf": 0.0, "Li": 0.01, "Ba": 0.01}, "threshold_shift_V": -1.516, "largest_force_left_eV_per_angstrom": 0.113, "dopants": {"Ba": {"effective_coordination_number": 5.34, "oxygen_bond_angstrom": 2.726, "share_of_its_oxygens_on_Si": 0.26, "share_of_its_oxygens_on_Hf": 0.87}, "Li": {"effective_coordination_number": 3.22, "oxygen_bond_angstrom": 1.992, "share_of_its_oxygens_on_Si": 0.46, "share_of_its_oxygens_on_Hf": 0.69}}, "Si_O_Si_bridges": 43, "oxygens_on_one_Si": 10, "O_O_bonds": 0}, "structure_from_the_learned_potentials": {"cell_angstrom": [10.5, 10.5, 29.0], "elements": "O O Si O O O O Si Si O O Si O O O Si O O Si Si Si O O Si O O O Si O O Si Si O O O O O Si Si O O O Si Si O O Si O O Si O O O O O O O O O Si O Si Si O O O O Si Si O O Si O Hf O Hf O Hf Hf O O Hf Hf O O O O Hf O O O O O O O Hf O Hf O Hf O Hf O O Hf O O Hf O O O Hf O Hf O O O O O Hf O O O Hf O O O O Hf Hf O Hf Hf Hf O O O Hf O O O O O Hf Li Ba Li O Ba Li O Li O Ba O Ba O O", "tags": "01110100010100111001001000001100110001001010111011101010000110101111011111221112112122221122211211111212211122222222111112111212122112122221122211111111111111", "positions_angstrom": [[2.293, 9.936, 7.398], [7.789, 0.533, 10.226], [5.244, 6.485, 13.913], [3.242, 4.794, 11.131], [10.026, 10.475, 7.603], [0.76, 8.392, 11.839], [7.614, 9.796, 6.294], [3.198, 8.731, 6.803], [0.568, 2.601, 8.871], [0.838, 3.17, 17.214], [9.346, 1.275, 5.506], [1.192, 0.047, 14.714], [1.461, 1.271, 8.879], [9.196, 4.045, 5.637], [4.046, 1.987, 12.641], [7.338, 6.557, 9.506], [9.268, 6.722, 12.208], [6.15, 9.936, 8.45], [1.002, 10.329, 8.297], [8.022, 2.957, 13.623], [3.392, 6.002, 7.68], [3.493, 7.612, 7.956], [8.381, 2.105, 12.221], [0.441, 7.893, 6.003], [5.853, 1.203, 6.488], [0.282, 7.858, 7.645], [1.754, 5.787, 7.746], [6.083, 5.442, 6.945], [8.132, 7.859, 9.47], [5.145, 0.401, 10.795], [0.398, 6.431, 8.455], [9.341, 2.633, 6.427], [7.345, 5.605, 10.786], [3.623, 2.421, 10.085], [2.081, 8.043, 5.731], [0.166, 2.857, 7.329], [4.703, 9.292, 6.322], [3.068, 3.901, 9.824], [6.062, 10.117, 6.833], [10.09, 9.16, 5.422], [2.834, 4.168, 13.726], [6.029, 2.026, 8.949], [2.818, 5.304, 12.596], [9.2, 10.286, 6.198], [0.774, 9.522, 9.693], [1.473, 3.787, 9.469], [1.055, 9.994, 11.469], [9.614, 5.577, 7.859], [10.029, 0.268, 11.397], [3.776, 1.261, 11.248], [9.741, 2.421, 9.847], [6.267, 6.156, 8.388], [5.277, 5.056, 14.65], [4.55, 5.86, 6.478], [1.174, 10.352, 13.144], [10.116, 6.56, 5.491], [7.469, 5.895, 6.172], [5.995, 3.833, 6.949], [8.076, 2.392, 7.406], [6.247, 0.573, 9.64], [5.0, 7.874, 14.728], [9.087, 5.544, 6.283], [9.02, 1.42, 10.901], [3.85, 4.76, 8.649], [3.905, 6.47, 12.934], [1.306, 5.926, 12.463], [6.699, 6.725, 13.072], [0.308, 6.887, 11.637], [6.465, 2.39, 7.431], [2.38, 9.721, 15.506], [0.334, 6.486, 10.042], [7.885, 5.872, 12.36], [1.109, 5.545, 18.246], [8.384, 2.674, 19.22], [4.704, 0.519, 21.569], [8.196, 1.781, 23.148], [9.922, 9.803, 19.98], [10.086, 4.951, 17.03], [4.518, 2.968, 14.368], [6.442, 2.932, 23.576], [9.046, 2.409, 14.759], [2.847, 1.495, 16.716], [9.942, 4.367, 22.045], [1.382, 1.644, 15.16], [4.704, 5.769, 21.563], [9.949, 0.49, 23.522], [1.193, 0.524, 21.564], [4.698, 7.028, 23.145], [10.137, 10.28, 15.322], [4.444, 0.348, 17.586], [9.952, 8.182, 23.575], [8.2, 8.497, 21.761], [4.701, 8.496, 21.756], [1.215, 8.565, 18.455], [8.619, 6.195, 17.515], [4.697, 1.781, 23.148], [6.358, 1.928, 19.084], [4.816, 9.61, 15.857], [9.725, 7.156, 19.803], [4.711, 0.904, 19.494], [3.258, 6.95, 19.579], [1.194, 1.782, 23.146], [0.414, 5.468, 15.419], [1.193, 3.248, 21.755], [1.196, 7.032, 23.141], [3.149, 9.81, 19.943], [7.052, 4.31, 19.735], [9.958, 1.686, 16.542], [6.453, 0.491, 23.519], [4.696, 3.243, 21.753], [2.946, 5.739, 23.507], [9.949, 9.619, 22.048], [8.192, 5.774, 21.564], [2.945, 4.362, 22.042], [8.194, 3.247, 21.757], [1.188, 5.772, 21.561], [6.354, 7.023, 19.276], [2.766, 1.829, 18.929], [4.267, 1.04, 15.182], [1.221, 6.987, 19.645], [3.681, 3.25, 16.313], [2.946, 8.179, 23.573], [6.724, 9.966, 15.889], [4.726, 8.198, 19.282], [10.391, 1.894, 19.576], [6.447, 5.739, 23.521], [6.065, 9.787, 19.842], [6.446, 8.181, 23.578], [1.206, 3.406, 19.243], [6.452, 9.614, 22.05], [8.204, 0.524, 21.566], [1.16, 0.022, 19.356], [8.093, 6.077, 19.478], [6.445, 4.366, 22.047], [8.586, 0.885, 17.861], [9.944, 2.933, 23.575], [2.946, 0.49, 23.515], [8.198, 7.029, 23.149], [2.945, 2.931, 23.573], [4.446, 8.247, 17.345], [6.522, 2.572, 14.046], [1.199, 8.499, 21.751], [9.943, 5.74, 23.517], [2.95, 9.615, 22.048], [1.369, 3.787, 14.836], [4.783, 4.692, 18.489], [9.315, 9.265, 9.568], [9.778, 4.312, 19.822], [2.382, 7.109, 16.017], [6.775, 0.862, 17.246], [2.524, 0.219, 11.144], [8.091, 10.368, 19.772], [8.19, 4.51, 13.147], [9.241, 8.79, 17.5], [0.963, 0.581, 17.471], [8.044, 10.152, 13.771], [8.78, 3.345, 17.386], [2.816, 4.243, 20.005]]}, "structure_after_r2SCAN": {"cell_angstrom": [10.5, 10.5, 29.0], "elements": "O O Si O O O O Si Si O O Si O O O Si O O Si Si Si O O Si O O O Si O O Si Si O O O O O Si Si O O O Si Si O O Si O O Si O O O O O O O O O Si O Si Si O O O O Si Si O O Si O Hf O Hf O Hf Hf O O Hf Hf O O O O Hf O O O O O O O Hf O Hf O Hf O Hf O O Hf O O Hf O O O Hf O Hf O O O O O Hf O O O Hf O O O O Hf Hf O Hf Hf Hf O O O Hf O O O O O Hf Li Ba Li O Ba Li O Li O Ba O Ba O O", "tags": "01110100010100111001001000001100110001001010111011101010000110101111011111221112112122221122211211111212211122222222111112111212122112122221122211111111111111", "positions_angstrom": [[2.293, 9.936, 7.398], [7.803, 0.515, 10.155], [5.318, 6.56, 13.774], [3.298, 4.758, 11.103], [10.026, 10.475, 7.603], [0.85, 8.406, 11.821], [7.614, 9.796, 6.294], [3.198, 8.731, 6.803], [0.568, 2.601, 8.871], [0.981, 3.198, 17.013], [9.346, 1.275, 5.506], [1.29, 0.081, 14.586], [1.461, 1.271, 8.879], [9.196, 4.045, 5.637], [4.075, 2.064, 12.535], [7.385, 6.575, 9.461], [9.331, 6.783, 12.184], [6.15, 9.936, 8.45], [1.002, 10.329, 8.297], [8.097, 2.962, 13.539], [3.392, 6.002, 7.68], [3.493, 7.612, 7.956], [8.378, 2.066, 12.15], [0.441, 7.893, 6.003], [5.853, 1.203, 6.488], [0.282, 7.858, 7.645], [1.754, 5.787, 7.746], [6.083, 5.442, 6.945], [8.133, 7.904, 9.409], [5.165, 0.387, 10.783], [0.398, 6.431, 8.455], [9.341, 2.633, 6.427], [7.506, 5.573, 10.691], [3.632, 2.39, 9.992], [2.081, 8.043, 5.731], [0.166, 2.857, 7.329], [4.703, 9.292, 6.322], [3.08, 3.877, 9.804], [6.062, 10.117, 6.833], [10.09, 9.16, 5.422], [2.911, 4.238, 13.686], [6.029, 2.026, 8.949], [2.885, 5.342, 12.536], [9.2, 10.286, 6.198], [0.827, 9.479, 9.657], [1.479, 3.782, 9.466], [1.092, 10.001, 11.392], [9.614, 5.577, 7.859], [10.025, 0.225, 11.236], [3.799, 1.268, 11.193], [9.728, 2.448, 9.813], [6.267, 6.156, 8.388], [5.308, 5.185, 14.6], [4.55, 5.86, 6.478], [1.123, 10.469, 13.013], [10.116, 6.56, 5.491], [7.469, 5.895, 6.172], [5.995, 3.833, 6.949], [8.076, 2.392, 7.406], [6.253, 0.572, 9.628], [5.125, 8.001, 14.482], [9.087, 5.544, 6.283], [9.018, 1.409, 10.83], [3.85, 4.76, 8.649], [3.973, 6.521, 12.8], [1.372, 5.932, 12.396], [6.766, 6.7, 12.918], [0.37, 6.91, 11.619], [6.465, 2.39, 7.431], [2.502, 9.718, 15.263], [0.343, 6.49, 10.031], [7.989, 5.86, 12.276], [1.269, 5.581, 18.033], [8.526, 2.708, 19.056], [4.881, 0.55, 21.33], [8.373, 1.812, 22.909], [10.093, 9.819, 19.747], [10.219, 4.981, 16.857], [4.592, 3.054, 14.275], [6.619, 2.963, 23.338], [9.132, 2.374, 14.629], [2.963, 1.562, 16.575], [10.119, 4.397, 21.807], [1.499, 1.674, 15.007], [4.88, 5.8, 21.325], [10.126, 0.521, 23.283], [1.37, 0.555, 21.326], [4.875, 7.059, 22.906], [10.257, 10.29, 15.219], [4.586, 0.403, 17.39], [10.129, 8.212, 23.336], [8.376, 8.528, 21.523], [4.878, 8.526, 21.518], [1.389, 8.584, 18.23], [8.744, 6.223, 17.304], [4.874, 1.812, 22.909], [6.498, 1.996, 18.872], [4.941, 9.699, 15.646], [9.904, 7.172, 19.567], [4.87, 0.973, 19.288], [3.445, 6.976, 19.292], [1.371, 1.812, 22.908], [0.51, 5.506, 15.24], [1.37, 3.279, 21.516], [1.372, 7.063, 22.903], [3.333, 9.828, 19.712], [7.209, 4.364, 19.531], [10.071, 1.704, 16.425], [6.63, 0.522, 23.281], [4.873, 3.274, 21.514], [3.122, 5.77, 23.268], [10.126, 9.649, 21.81], [8.369, 5.805, 21.326], [3.122, 4.393, 21.804], [8.37, 3.278, 21.518], [1.365, 5.803, 21.323], [6.516, 7.089, 19.065], [2.891, 1.846, 18.752], [4.35, 1.127, 15.021], [1.398, 7.014, 19.431], [3.802, 3.317, 16.21], [3.123, 8.21, 23.334], [6.841, 10.068, 15.657], [4.887, 8.272, 19.046], [10.544, 1.926, 19.337], [6.624, 5.77, 23.282], [6.238, 9.849, 19.601], [6.623, 8.212, 23.34], [1.37, 3.444, 19.043], [6.629, 9.645, 21.812], [8.381, 0.554, 21.328], [1.329, 0.041, 19.144], [8.238, 6.13, 19.266], [6.622, 4.397, 21.809], [8.704, 0.885, 17.718], [10.121, 2.964, 23.336], [3.123, 0.52, 23.277], [8.375, 7.06, 22.91], [3.122, 2.961, 23.334], [4.633, 8.304, 17.108], [6.579, 2.717, 13.965], [1.375, 8.529, 21.512], [10.12, 5.771, 23.278], [3.126, 9.645, 21.809], [1.426, 3.791, 14.727], [4.954, 4.807, 18.271], [9.305, 9.316, 9.606], [9.943, 4.344, 19.602], [2.541, 7.134, 15.894], [6.903, 0.898, 17.083], [2.574, 0.201, 11.082], [8.266, 10.406, 19.527], [8.345, 4.501, 13.036], [9.402, 8.792, 17.332], [1.118, 0.591, 17.272], [8.265, 10.062, 13.636], [8.923, 3.363, 17.213], [2.994, 4.283, 19.769]]}, "run_times": ["melt and quench of 2 cells with the learned potential PET-MAD, 64 runs (158 atoms): 1,966 to 4,964 s each on 4 vCPUs (AMD EPYC, Intel Xeon).", "r²SCAN relaxation, 126 runs (158 atoms): 101 to 1,729 s each on 16 vCPUs (AMD EPYC, Intel Xeon).", "HSE06 single point, 4 runs (158 atoms): 410 to 620 s each on 16 vCPUs (AMD EPYC)."]}